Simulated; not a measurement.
{"formula": "In2ThBr6", "space_group": "C2/c", "property": "electronic permittivity and Born charges", "method": {"name": "HSE06 perturbation theory, with the ions held, on the structure from r²SCAN+rVV10", "program": "dft", "known_error": "In our tests of HSE06 on 19 crystals without moments, the electronic permittivity was typically 2% from the measured one, and at worst 35% too low."}, "notes": ["The indices and the reflectance, at normal incidence, hold well below the gap and above the vibrations, and the polarisability is by Clausius and Mossotti's relation. A single permittivity is a mean over directions, and the single index and the reflectance follow from the mean electronic permittivity. The principal indices are listed lowest first, and the birefringence is their spread.", "Tensors have x along a and y in the plane of a and b, and a Born tensor is that of the atom at its site's listed position, with a row for each direction of the field. An element's sites are numbered in the structure's order.", "The structure's stability wasn't tested in HSE06.", "The values leave out spin–orbit coupling.", "The remaining notes are on the crystal's structure and ground state.", "The gap of a halide in r²SCAN+rVV10 is typically 25 to 35% too narrow, by our tests."], "caution": "Some of these results are doubtful; see the notes after them.", "structure": {"cell": {"a": 8.81, "b": 14.362, "c": 9.014, "beta": 92.97}, "sites": [["In", "8f", 0.0038, 0.1522, 0.0067], ["Th", "4e", 0, 0.441, 0.25], ["Br", "8f", 0.037, 0.3832, 0.9437], ["Br", "8f", 0.1931, 0.0077, 0.2753], ["Br", "8f", 0.2023, 0.2745, 0.2858]], "relaxed_in": "r²SCAN+rVV10", "starting_structure": "a calculated one from the Materials Project"}, "values": {"electronic_permittivity": 4.77, "refractive_index": 2.18, "principal_refractive_indices": [2.159, 2.188, 2.208], "birefringence": 0.049, "reflectance_below_the_gap": 0.138, "electronic_polarisability_Å3_per_formula_unit": 37.9, "electronic_permittivity_tensor": [[4.76, 0, -0.05], [0, 4.88, 0], [-0.05, 0, 4.68]], "born_charges_e": [{"site": "In", "mean": 2.15, "tensor": [[2.05, -0.24, 0.01], [-0.26, 2.29, 0.23], [-0.05, 0.21, 2.11]]}, {"site": "Th", "mean": 5.35, "tensor": [[5.64, 0, -0.47], [0, 5.14, 0], [-0.26, 0, 5.28]]}, {"site": "Br1", "mean": -1.46, "tensor": [[-0.56, 0.05, 0.15], [0.08, -1.63, 0.29], [0.15, 0.4, -2.17]]}, {"site": "Br2", "mean": -1.7, "tensor": [[-2.55, 0.7, 0.25], [0.6, -1.35, -0.05], [0.23, -0.01, -1.19]]}, {"site": "Br3", "mean": -1.68, "tensor": [[-1.76, 0, -0.18], [0.16, -1.88, 0.18], [-0.21, 0.17, -1.39]]}]}, "ground_state": {"method": "r²SCAN+rVV10", "program": "dft", "energy_above_hull_meV_per_atom": 0, "magnetic_order": "none"}, "notes_on_the_results": {"notes": ["Those differ slightly, which adds to the error of any difference between the runs, and can by itself fail a check.", "The field's k-mesh was a little too coarse. So HSE06's response is corrected by two thirds of the change that r²SCAN shows from that mesh to a converged one, since HSE06's electronic permittivity changed by about that share in our tests. Uncorrected, the mean electronic permittivity is 4.70.", "The remaining notes are on the crystal's structure and ground state.", "Learned potentials relaxed some other structures of this formula and put them higher, and DFT didn't calculate them, so one may still be lower."]}, "run_times": {"this_property": ["HSE06 single point (18 atoms, 8 k-points): 35 s on 16 vCPUs (Intel Xeon).", "HSE06 DFPT permittivity and Born charges with their ground state (18 atoms, 8 k-points): 17 min on 32 vCPUs (Intel Xeon).", "r²SCAN DFPT permittivity and Born charges with their ground state (18 atoms, 8 k-points): 2.0 min on 16 vCPUs (Intel Xeon).", "r²SCAN DFPT permittivity and Born charges with their ground state (18 atoms, 36 k-points, further k-points of its own for the field's response): 31 s on 16 vCPUs (AMD EPYC).", "Together these used 9.7 vCPU-hours."]}}